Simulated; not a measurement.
{"formula": "Cs6PdBi2", "space_group": "R-3m", "property": "relaxed structure and formation energy", "method": {"name": "r²SCAN+rVV10", "program": "dft"}, "notes": ["The values with spin–orbit coupling rest on a further run, with no atom moved. All the others leave it out.", "The hull is built from a list of measured and predicted phases of these elements, in the same method. Most of those were relaxed by a learned potential and then loosely by DFT, which in a few left the potential's cell as it was.", "In our tests the cohesive energies of 22 transition metals missed by 0.4 eV per atom on average, and a compound carries its elements' errors in proportion.", "Without spin–orbit coupling, which lowers free atoms of Tl, Pb, Bi and Po, the cohesive energy is too high.", "A label such as Cs1 counts that element's sites, in the structure's order.", "The formation energy is relative to bcc Cs, fcc Pd (ferromagnetic in r²SCAN+rVV10, unlike the real metal; the moments lower that metal by about 10 meV per Pd atom) and rhombohedral Bi.", "Our list of phases has no other structure of this formula, so none was compared."], "caution": "Some of these results are doubtful; see the notes after them.", "values": {"formation_energy_eV_per_atom": -0.404, "energy_above_hull_meV_per_atom": 74, "cohesive_energy_eV_per_atom": 1.98, "band_gap_eV": 0.0, "states_at_fermi_level_per_eV_per_atom": null, "unenhanced_sommerfeld_coefficient_mJ_per_K2_per_mol_of_atoms": null, "density_g_per_cm3": 5.27, "volume_Å3_per_atom": 46.25, "magnetic_order": "none", "formation_energy_with_spin_orbit_eV_per_atom": -0.397, "band_gap_with_spin_orbit_eV": 0.0, "states_at_fermi_level_with_spin_orbit_per_eV_per_atom": null, "dimensions_of_bonding": 3, "is_polar": false, "nearest_neighbours_Å": {"Pd–Bi": 2.77, "Cs–Bi": 3.75, "Cs–Pd": 3.84}, "neighbours": {"Cs1": "4 Bi (1 at 3.88 and 3 at 4.25 Å) and 7 Cs (1 at 3.91, 3 at 4.16 and 3 at 4.18 Å)", "Cs2": "3 Pd at 3.84 Å, 8 Cs at 3.86 to 4.29 Å and 3 Bi at 4.20 Å", "Cs3": "3 Bi at 3.75 Å and 7 Cs (1 at 3.86, 3 at 4.16 and 3 at 4.29 Å)", "Pd": "2 Bi at 2.77 Å (180° apart) and 6 Cs at 3.84 Å", "Bi": "1 Pd at 2.77 Å and 10 Cs at 3.75 to 4.25 Å"}, "lowest_mixture_of_other_formulas": [{"formula": "Cs3Bi", "space_group": "Fm-3m", "share_of_atoms": 0.889, "formation_energy_eV_per_atom": -0.538, "structure_is_from": "the Materials Project"}, {"formula": "Pd", "share_of_atoms": 0.111}], "energy_above_that_mixture_meV_per_atom": 74}, "structure": {"cell": {"a": 6.483, "c": 34.311}, "sites": [["Cs", "6c", 0, 0, 0.1939], ["Cs", "6c", 0, 0, 0.3078], ["Cs", "6c", 0, 0, 0.4201], ["Pd", "3a", 0, 0, 0], ["Bi", "6c", 0, 0, 0.0808]], "relaxed_in": "r²SCAN+rVV10", "before_relaxation": {"source": "a guess, made by putting other elements into a known structure and scaling its cell", "space_group": "R-3m", "cell": {"a": 6.667, "c": 36.214}, "sites": [["Cs", "6c", 0, 0, 0.1927], ["Cs", "6c", 0, 0, 0.3051], ["Cs", "6c", 0, 0, 0.4195], ["Pd", "3a", 0, 0, 0], ["Bi", "6c", 0, 0, 0.0836]]}}, "notes_on_the_results": {"notes": ["DFT reaches this structure both by itself and after a learned potential has taken the relaxation's first steps. No distortion of lower symmetry was looked for, except any that an order of spins or orbitals brings, so the crystal may be unstable against one.", "No moments survive from a start with parallel spins.", "It has no gap, as the valence and conduction bands overlap, by at least 0.15 eV.", "With spin–orbit coupling it has no gap, as the valence and conduction bands overlap by at least 0.09 eV. Without it there is none, as they overlap by at least 0.15 eV. The two overlaps come from different k-points, so a change in them needn't all be the coupling's.", "Its bands, in r²SCAN+rVV10, touch or overlap only slightly, and that functional can close a real gap.", "No value is given for the states at the Fermi level or the Sommerfeld coefficient, since the states vary too steeply with energy there for an average to describe them."], "on_the_method": {"known_error": "On compounds with a large volume per atom in our tests, it missed measured formation enthalpies by 0.06 eV per atom and volumes by 1.7% on average. Its competing phases and elements may have used any of our builds. Put on one zero, their energies agreed within 0.13 meV per atom in nine of ten, but about one magnetic run in fifty ended in another state."}}, "run_times": {"relaxation_and_ground_state": ["The learned potential PET-MAD, first guess at the structure, which DFT may not use (9 atoms): 10 s on 4 vCPUs (AMD EPYC).", "r²SCAN+rVV10 single point, 4 runs (9 atoms): from 11 s (100 k-points, light settings) to 20 s (25 k-points, spin-polarised) on 4 vCPUs (Intel Xeon), summing to 63 s.", "r²SCAN+rVV10 relaxation, 2 runs (9 atoms): 5 s (256 k-points, 2 steps) and 15 s (108 k-points, 7 steps) on 16 vCPUs.", "r²SCAN+rVV10 relaxation (9 atoms, 32 k-points, 5 steps): 19 s on 4 vCPUs (Intel Xeon).", "r²SCAN+rVV10 single point with band energies, 2 runs (9 atoms, 108 k-points): 7 s (bands at 213 k-points) and 20 s (bands at 68 k-points) on 16 vCPUs.", "r²SCAN+rVV10 single point with band energies (9 atoms, 108 k-points, bands at 8 k-points): 17 s on 4 vCPUs (Intel Xeon).", "r²SCAN+rVV10 single point with density of states (9 atoms, 49 k-points, 392-point k-mesh for the density of states): 5 s on 16 vCPUs (AMD EPYC).", "r²SCAN+rVV10+SOC single point with density of states (9 atoms, 49 k-points, 392-point k-mesh for the density of states): 10 s on 16 vCPUs (AMD EPYC).", "r²SCAN+rVV10+SOC single point with band energies (9 atoms, 49 k-points, bands at 10 k-points): 6 s on 16 vCPUs (AMD EPYC).", "Together these used 25 vCPU-minutes."]}}